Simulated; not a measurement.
{"material": "amorphous SiO₂/largely crystalline HfO₂ with an oxide layer of 50% Cs and 50% Tl", "family": "dipole layers between amorphous silica and largely crystalline hafnia", "design": {"dopant": "Tl", "codopant": "Cs", "share": 50}, "added_cations_1e14_per_cm2": {"Cs": 3.63, "Tl": 3.63}, "method": "Learned potentials made this structure. NEP89 quenched the two films, and PET-MAD relaxed them, and then, with every mass set to 25 u, melted the middle of the stack at 5000 K, held it at 3200 K for 4.5 ps, cooled it to 1400 K in 9 ps and then to 100 K, and relaxed it. r²SCAN at 500 eV (PAW, Γ point, dipole correction) then relaxed it for up to 12 steps, towards 0.12 eV/Å. Atoms tagged 0 stayed where the potentials put them, and those tagged 2 moved as one body. The undoped stacks' and crystalline oxides' values were calculated beforehand in the DFT code, with the same PAW files. A threshold shift is the vacuum step of a blank, which is the same stack with a layer of HfO₂, less this stack's.", "check_against_measurements": "This method missed its check: for six elements, differences between mean shifts were 0.32 V off, where 0.25 was allowed and predicting no change gives 0.44. That supports a large change's direction, and not its size. The other quantities are unchecked. No measured shift was compared for Cs. No measured shift was compared for Tl.", "limits": "There is no silicon channel, gate metal or fixed charge, and the layer was put at the interface by hand. The potentials have no explicit long-range electrostatics. PET-MAD's energies favour large dipoles more than r²SCAN's do, so it probably exaggerates differences between layers. The slab's free faces can set its gap. The melt's height is fixed by an assumed volume for each oxide, which the added thickness mostly repeats.", "note": "This is one small glass. Its step scatters from glass to glass by 0.6 to 1.2 V, depending on the layer, so only the mean of many is a prediction. A state's shares are as the DFT code divides it among the atoms, and another division would give other shares.", "zero_of_the_shifts": "The blank only adds HfO₂ to HfO₂, which should shift nothing, yet its vacuum step lies 0.26 ± 0.05 V from that of the stack with no layer, for an unknown cause. So the zero of these shifts is unsure by about that much, and those from the blank were mostly more negative than the measured ones.", "threshold_shift_of_all_cells_V": {"mean": -1.722, "standard_error": 0.103, "cells": 122, "mean_from_the_stack_with_no_layer": -1.457}, "r2SCAN": {"vacuum_step_hafnia_less_silica_eV": 0.27, "slab_gap_eV": 2.617, "highest_filled_state_shares": {"O": 0.69, "Si": 0.01, "Hf": 0.04, "Cs": 0.01, "Tl": 0.25}, "lowest_empty_state_shares": {"O": 0.23, "Si": 0.01, "Hf": 0.02, "Cs": 0.19, "Tl": 0.56}, "threshold_shift_V": -1.609, "largest_force_left_eV_per_angstrom": 0.076, "dopants": {"Cs": {"effective_coordination_number": 4.03, "oxygen_bond_angstrom": 3.001, "share_of_its_oxygens_on_Si": 0.47, "share_of_its_oxygens_on_Hf": 0.53}, "Tl": {"effective_coordination_number": 2.43, "oxygen_bond_angstrom": 2.45, "share_of_its_oxygens_on_Si": 0.62, "share_of_its_oxygens_on_Hf": 0.38}}, "Si_O_Si_bridges": 46, "oxygens_on_one_Si": 4, "O_O_bonds": 0}, "structure_from_the_learned_potentials": {"cell_angstrom": [10.5, 10.5, 30.0], "elements": "O Si O O O O Si O O O Si O O O Si O O Si O Si O Si O O O Si O Si Si O Si Si O O O O Si O O O O O Si O O O O O Si Si Si Si O O O O O O O O Si O O Si Si Si O O Si O Si O Hf O O O Hf Hf Hf O O O Hf Hf O O O Hf Hf O O Hf O O O O Hf O O Hf Hf Hf O O O O O O Hf O Hf O O O O O Hf O Hf Hf O Hf O Hf O O O O O O Hf O Hf O O O O O Hf Hf O O O O Cs O O Tl Cs O O Tl Cs Cs Tl Tl", "tags": "101011110110010110111010100010111101110000100001001010100100000101101100222222211122122112121111122112221122211121212121212121212211221212111211111111111111", "positions_angstrom": [[7.486, 2.722, 13.555], [9.276, 6.598, 8.838], [1.458, 10.316, 10.421], [2.996, 5.014, 5.121], [9.396, 0.354, 9.901], [8.482, 8.457, 12.276], [0.206, 5.273, 12.56], [10.205, 0.06, 12.354], [1.563, 6.036, 6.852], [8.511, 6.696, 10.309], [0.13, 0.625, 10.889], [9.256, 2.443, 7.405], [2.486, 1.594, 8.845], [7.869, 0.151, 13.573], [8.118, 1.306, 7.294], [7.257, 9.349, 10.196], [1.716, 4.542, 13.014], [5.619, 5.34, 8.392], [3.797, 0.838, 11.114], [2.881, 0.4, 9.866], [6.868, 4.777, 12.118], [3.418, 9.474, 7.375], [5.453, 1.016, 13.159], [8.483, 7.932, 8.319], [2.839, 0.647, 13.615], [4.455, 5.193, 5.824], [5.246, 6.572, 5.461], [1.819, 4.564, 6.188], [7.013, 1.334, 12.875], [4.248, 5.209, 7.482], [3.923, 1.338, 12.683], [0.962, 3.621, 10.27], [9.423, 4.423, 13.175], [0.137, 4.833, 10.95], [0.328, 7.123, 8.784], [6.217, 7.244, 11.482], [9.11, 9.618, 13.218], [2.539, 3.924, 10.613], [0.644, 3.569, 8.692], [4.739, 2.2, 7.538], [10.146, 8.079, 6.41], [4.772, 8.794, 6.799], [7.641, 7.94, 10.995], [6.522, 4.073, 7.873], [7.016, 1.912, 6.26], [3.622, 9.763, 8.978], [6.17, 6.789, 7.92], [7.311, 1.301, 11.282], [5.922, 2.996, 6.782], [5.887, 7.631, 6.546], [7.761, 0.402, 10.015], [8.675, 8.676, 6.894], [3.819, 2.971, 12.738], [8.685, 10.321, 6.943], [0.524, 2.202, 11.002], [0.257, 4.085, 6.085], [2.465, 3.141, 6.709], [0.307, 6.766, 12.958], [2.119, 8.528, 7.228], [7.323, 1.287, 8.709], [10.026, 3.853, 7.539], [3.101, 0.407, 6.642], [5.366, 3.873, 5.522], [5.706, 5.684, 11.48], [0.922, 7.451, 7.291], [7.799, 4.342, 13.406], [4.204, 5.477, 12.174], [9.201, 5.213, 7.939], [3.068, 4.257, 12.125], [5.42, 5.239, 9.959], [3.167, 1.871, 7.39], [7.318, 8.254, 6.056], [9.772, 2.415, 23.35], [8.417, 9.419, 24.81], [3.166, 5.915, 24.82], [8.416, 5.914, 24.811], [9.784, 5.914, 23.343], [7.115, 4.162, 24.449], [9.784, 9.416, 23.341], [9.514, 5.893, 21.232], [7.04, 5.94, 20.792], [6.98, 9.446, 21.089], [1.87, 7.664, 24.45], [7.122, 7.665, 24.441], [1.729, 5.879, 21.068], [8.358, 0.679, 22.86], [5.967, 2.417, 24.878], [0.305, 2.437, 19.632], [8.146, 7.706, 20.707], [3.108, 4.157, 22.869], [1.751, 2.446, 21.033], [1.862, 0.667, 24.457], [1.49, 0.817, 19.112], [4.266, 5.901, 21.098], [6.758, 7.845, 19.137], [6.711, 0.655, 19.173], [5.551, 9.43, 19.688], [0.714, 2.415, 24.879], [5.637, 4.163, 23.065], [5.536, 2.389, 19.679], [2.915, 4.189, 20.713], [4.532, 5.915, 23.347], [0.388, 4.162, 23.067], [5.976, 5.92, 24.87], [0.299, 9.364, 17.339], [9.532, 2.43, 21.215], [3.121, 7.667, 22.865], [5.636, 0.669, 23.065], [4.52, 2.416, 23.356], [1.525, 7.459, 19.104], [2.824, 0.655, 20.702], [9.523, 7.581, 19.244], [5.978, 9.414, 24.871], [1.469, 4.183, 19.129], [5.647, 7.667, 23.053], [9.805, 9.232, 14.566], [7.115, 0.668, 24.448], [7.004, 2.381, 21.068], [4.532, 9.417, 23.349], [0.283, 9.385, 19.259], [3.158, 2.418, 24.838], [2.885, 7.619, 20.676], [8.359, 4.156, 22.861], [8.108, 4.165, 20.731], [0.725, 5.919, 24.874], [1.79, 9.389, 20.753], [3.166, 9.418, 24.821], [4.264, 2.411, 21.226], [0.388, 0.669, 23.066], [3.107, 0.679, 22.87], [5.604, 5.971, 19.286], [4.257, 9.421, 21.231], [1.864, 4.162, 24.456], [8.409, 2.417, 24.829], [9.484, 4.17, 19.224], [0.399, 7.666, 23.057], [5.826, 5.766, 17.321], [8.372, 7.667, 22.856], [8.167, 0.65, 20.737], [0.292, 5.901, 19.653], [9.502, 9.436, 21.127], [0.724, 9.412, 24.872], [4.236, 4.056, 19.18], [6.713, 4.023, 19.215], [2.917, 10.181, 16.628], [4.273, 7.751, 19.185], [9.494, 0.773, 19.213], [7.593, 3.974, 16.841], [3.036, 4.958, 16.567], [4.245, 0.652, 19.23], [7.338, 5.163, 14.688], [10.323, 7.463, 15.992], [2.552, 8.247, 12.366], [8.258, 0.209, 16.611], [6.538, 7.202, 15.657], [0.767, 1.697, 14.162]]}, "structure_after_r2SCAN": {"cell_angstrom": [10.5, 10.5, 30.0], "elements": "O Si O O O O Si O O O Si O O O Si O O Si O Si O Si O O O Si O Si Si O Si Si O O O O Si O O O O O Si O O O O O Si Si Si Si O O O O O O O O Si O O Si Si Si O O Si O Si O Hf O O O Hf Hf Hf O O O Hf Hf O O O Hf Hf O O Hf O O O O Hf O O Hf Hf Hf O O O O O O Hf O Hf O O O O O Hf O Hf Hf O Hf O Hf O O O O O O Hf O Hf O O O O O Hf Hf O O O O Cs O O Tl Cs O O Tl Cs Cs Tl Tl", "tags": "101011110110010110111010100010111101110000100001001010100100000101101100222222211122122112121111122112221122211121212121212121212211221212111211111111111111", "positions_angstrom": [[7.495, 2.649, 13.548], [9.276, 6.598, 8.838], [1.449, 10.302, 10.398], [2.996, 5.014, 5.121], [9.401, 0.312, 9.847], [8.506, 8.43, 12.263], [0.216, 5.194, 12.582], [10.181, 0.064, 12.309], [1.563, 6.036, 6.852], [8.506, 6.682, 10.295], [0.118, 0.616, 10.856], [9.256, 2.443, 7.405], [2.486, 1.594, 8.845], [7.908, 0.075, 13.621], [8.118, 1.306, 7.294], [7.248, 9.316, 10.187], [1.73, 4.489, 13.004], [5.619, 5.34, 8.392], [3.798, 0.804, 11.111], [2.873, 0.395, 9.867], [6.901, 4.704, 12.083], [3.418, 9.474, 7.375], [5.486, 0.935, 13.138], [8.483, 7.932, 8.319], [2.92, 0.474, 13.619], [4.455, 5.193, 5.824], [5.246, 6.572, 5.461], [1.819, 4.564, 6.188], [7.053, 1.25, 12.898], [4.248, 5.209, 7.482], [3.951, 1.246, 12.694], [0.97, 3.605, 10.273], [9.433, 4.334, 13.153], [0.161, 4.828, 10.951], [0.328, 7.123, 8.784], [6.228, 7.192, 11.499], [9.158, 9.582, 13.202], [2.554, 3.873, 10.614], [0.644, 3.569, 8.692], [4.739, 2.2, 7.538], [10.146, 8.079, 6.41], [4.772, 8.794, 6.799], [7.636, 7.915, 11.007], [6.522, 4.073, 7.873], [7.016, 1.912, 6.26], [3.622, 9.763, 8.978], [6.17, 6.789, 7.92], [7.357, 1.232, 11.301], [5.922, 2.996, 6.782], [5.887, 7.631, 6.546], [7.769, 0.368, 10.008], [8.675, 8.676, 6.894], [3.792, 2.873, 12.762], [8.685, 10.321, 6.943], [0.503, 2.186, 10.955], [0.257, 4.085, 6.085], [2.465, 3.141, 6.709], [0.294, 6.688, 13.01], [2.119, 8.528, 7.228], [7.323, 1.287, 8.709], [10.026, 3.853, 7.539], [3.101, 0.407, 6.642], [5.366, 3.873, 5.522], [5.73, 5.623, 11.493], [0.922, 7.451, 7.291], [7.809, 4.264, 13.398], [4.234, 5.379, 12.185], [9.201, 5.213, 7.939], [3.079, 4.176, 12.139], [5.419, 5.237, 9.954], [3.167, 1.871, 7.39], [7.318, 8.254, 6.056], [10.241, 1.66, 23.353], [8.886, 8.664, 24.814], [3.635, 5.16, 24.824], [8.885, 5.159, 24.815], [10.254, 5.159, 23.347], [7.584, 3.407, 24.453], [10.253, 8.661, 23.345], [9.986, 5.143, 21.226], [7.515, 5.162, 20.813], [7.454, 8.685, 21.103], [2.339, 6.91, 24.454], [7.59, 6.91, 24.445], [2.205, 5.137, 21.072], [8.827, -0.076, 22.863], [6.436, 1.662, 24.882], [0.803, 1.687, 19.659], [8.63, 6.944, 20.714], [3.577, 3.402, 22.872], [2.222, 1.692, 21.056], [2.331, -0.088, 24.461], [1.999, 0.098, 19.088], [4.738, 5.151, 21.112], [7.243, 7.072, 19.16], [7.207, -0.102, 19.194], [6.04, 8.672, 19.704], [1.183, 1.66, 24.883], [6.106, 3.408, 23.069], [6.036, 1.64, 19.693], [3.393, 3.434, 20.729], [5.001, 5.16, 23.351], [0.858, 3.408, 23.07], [6.446, 5.165, 24.873], [0.719, 8.7, 17.304], [9.998, 1.675, 21.216], [3.59, 6.912, 22.869], [6.105, -0.086, 23.069], [4.989, 1.661, 23.36], [2.005, 6.715, 19.091], [3.314, -0.089, 20.695], [10.002, 6.821, 19.237], [6.447, 8.659, 24.875], [1.98, 3.431, 19.138], [6.116, 6.912, 23.057], [9.993, 9.19, 14.474], [7.584, -0.087, 24.452], [7.473, 1.633, 21.08], [5.001, 8.662, 23.353], [0.744, 8.616, 19.244], [3.627, 1.663, 24.842], [3.35, 6.888, 20.681], [8.828, 3.401, 22.865], [8.601, 3.396, 20.724], [1.194, 5.164, 24.878], [2.255, 8.655, 20.721], [3.635, 8.663, 24.825], [4.734, 1.656, 21.216], [0.857, -0.086, 23.07], [3.576, -0.076, 22.874], [6.055, 5.203, 19.378], [4.719, 8.677, 21.227], [2.332, 3.407, 24.46], [8.878, 1.662, 24.832], [9.997, 3.414, 19.235], [0.868, 6.911, 23.06], [6.216, 5.089, 17.374], [8.841, 6.912, 22.86], [8.651, -0.109, 20.752], [0.782, 5.148, 19.666], [9.977, 8.67, 21.109], [1.193, 8.657, 24.876], [4.744, 3.329, 19.212], [7.238, 3.247, 19.161], [3.32, 9.64, 16.634], [4.755, 6.992, 19.214], [9.994, 0.016, 19.243], [8.132, 3.757, 16.781], [3.498, 4.298, 16.655], [4.74, -0.1, 19.22], [7.331, 5.064, 14.673], [10.306, 7.135, 15.776], [2.515, 8.165, 12.347], [8.669, -0.069, 16.721], [6.682, 6.869, 16.054], [0.842, 1.277, 14.394]]}, "run_times": ["melt and quench of 2 cells with the learned potential PET-MAD, 64 runs (156 atoms): 1,880 to 4,487 s each on 4 vCPUs (AMD EPYC, Intel Xeon).", "r²SCAN relaxation, 124 runs (156 atoms): 123 to 1,184 s each on 16 vCPUs (AMD EPYC, Intel Xeon).", "HSE06 single point, 4 runs (156 atoms): 455 to 1,571 s each on 16 vCPUs (AMD EPYC, Intel Xeon)."]}